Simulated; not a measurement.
{"formula": "Hf5Mn4Pt", "space_group": "P4/mmm", "property": "relaxed structure and formation energy", "method": {"name": "r²SCAN", "program": "dft", "known_error": "On magnetic metals in our tests, it missed measured formation enthalpies by 0.08 eV per atom and volumes by 2% on average. Its competing phases and elements may have used any of our builds. Put on one zero, their energies agreed within 0.13 meV per atom in nine of ten, but about one magnetic run in fifty ended in another state."}, "notes": ["A learned potential took the relaxation's first steps, and DFT finished it. No distortion of lower symmetry was looked for, except any that an order of spins or orbitals brings, so the crystal may be unstable against one.", "The values with spin–orbit coupling rest on a further run, with no atom moved and the spins started along c. All the others leave it out.", "The hull is built from a list of measured and predicted phases of these elements, in the same method. Most of those were relaxed by a learned potential and then loosely by DFT, which in a few left the potential's cell as it was.", "In our tests the cohesive energies of 22 transition metals missed by 0.4 eV per atom on average, and a compound carries its elements' errors in proportion.", "The states at the Fermi level are averaged over about 0.1 eV.", "A label such as Hf1 counts that element's sites, in the structure's order.", "The formation energy is relative to hcp Hf, antiferromagnetic δ-Mn (lower in r²SCAN than its usual form) and fcc Pt.", "Our list of phases has no other structure of this formula, so none was compared.", "r²SCAN can give a metal moments that are too large, or that the real one lacks, and can choose the wrong order.", "r²SCAN's large moments on Mn made several metals' volumes over 5% too large in our tests."], "caution": "Some of these results are doubtful; see the notes after them.", "values": {"formation_energy_eV_per_atom": -0.247, "energy_above_hull_meV_per_atom": 122, "cohesive_energy_eV_per_atom": 5.29, "band_gap_eV": 0.0, "states_at_fermi_level_per_eV_per_atom": 0.77, "unenhanced_sommerfeld_coefficient_mJ_per_K2_per_mol_of_atoms": 1.82, "density_g_per_cm3": 12.96, "volume_Å3_per_atom": 16.75, "magnetic_order": "antiferromagnetic", "kind_of_order_is_decided_in_this_method": true, "net_moment_μB_per_formula_unit": 0.0, "formation_energy_with_spin_orbit_eV_per_atom": -0.255, "band_gap_with_spin_orbit_eV": 0.0, "states_at_fermi_level_with_spin_orbit_per_eV_per_atom": 0.77, "dimensions_of_bonding": 3, "is_polar": false, "nearest_neighbours_Å": {"Hf–Mn": 2.71, "Hf–Pt": 2.84}, "neighbours": {"Hf1": "8 Mn at 2.82 Å and 6 Hf (4 at 3.22 and 2 at 3.37 Å)", "Hf2": "8 Mn (4 at 2.76 and 4 at 2.84 Å) and 6 Hf (1 at 3.02, 4 at 3.22 and 1 at 3.37 Å)", "Hf3": "4 Mn at 2.71 Å, 4 Pt at 2.84 Å and 6 Hf (1 at 3.02, 4 at 3.22 and 1 at 3.41 Å)", "Mn1": "8 Hf (4 at 2.82 and 4 at 2.84 Å) and 6 Mn (4 at 3.22, 1 at 3.26 and 1 at 3.32 Å)", "Mn2": "8 Hf (4 at 2.71 and 4 at 2.76 Å), 1 Pt at 3.17 Å and 5 Mn (4 at 3.22 and 1 at 3.26 Å)", "Pt": "8 Hf at 2.84 Å, 2 Mn at 3.17 Å and 4 Pt at 3.22 Å"}, "lowest_mixture_of_other_formulas": [{"formula": "HfMn2", "space_group": "P6_3/mmc", "share_of_atoms": 0.6, "formation_energy_eV_per_atom": -0.192, "structure_is_from": "the Materials Project"}, {"formula": "Hf2Pt", "space_group": "Fd-3m", "share_of_atoms": 0.3, "formation_energy_eV_per_atom": -0.846, "structure_is_by_analogy": true}, {"formula": "Hf", "share_of_atoms": 0.1}], "energy_above_that_mixture_meV_per_atom": 122}, "structure": {"cell": {"a": 3.217, "c": 16.189}, "sites": [["Hf", "1a", 0, 0, 0], ["Hf", "2g", 0, 0, 0.208], ["Hf", "2g", 0, 0, 0.3948], ["Mn", "2h", 0.5, 0.5, 0.1026], ["Mn", "2h", 0.5, 0.5, 0.304], ["Pt", "1d", 0.5, 0.5, 0.5]], "relaxed_in": "r²SCAN", "before_relaxation": {"source": "a calculated one from the Alexandria database", "space_group": "P4/mmm", "cell": {"a": 3.199, "c": 15.95}, "sites": [["Hf", "1a", 0, 0, 0], ["Hf", "2g", 0, 0, 0.198], ["Hf", "2g", 0, 0, 0.3903], ["Mn", "2h", 0.5, 0.5, 0.0978], ["Mn", "2h", 0.5, 0.5, 0.2993], ["Pt", "1d", 0.5, 0.5, 0.5]]}}, "notes_on_the_results": {"notes": ["Against the structure on which the magnetic orders were first compared, the lowest one's relaxation strains the crystal by up to 1.9% and shifts atoms by up to 0.11 Å."]}, "run_times": {"relaxation_and_ground_state": ["The learned potential PET-OMat, first guess at the structure, which DFT may not use (10 atoms): 7 s on 4 vCPUs (AMD EPYC).", "r²SCAN single point, 3 runs (10 atoms, spin-polarised): from 86 s (256 k-points, light settings) to 5.5 min (50 k-points) on 4 vCPUs (Intel Xeon), summing to 8.7 min.", "r²SCAN single point, 2 runs (20 atoms, 144 k-points, spin-polarised, light settings): 65 to 77 s each on 16 vCPUs (Intel Xeon).", "r²SCAN relaxation, 4 runs (10 atoms, 256 k-points): from 14 s (6 steps) to 80 s (spin-polarised, 6 steps) on 16 vCPUs, summing to 2.6 min.", "r²SCAN single point, 12 runs (10 atoms): from 14 s (288 k-points, light settings) to 1.9 min (512 k-points, spin-polarised) on 4 vCPUs (Intel Xeon), summing to 11 min.", "r²SCAN single point, 9 runs (spin-polarised): from 15 s (20 atoms, 144 k-points, light settings) to 2.3 min (40 atoms, 108 k-points, light settings) on 16 vCPUs, summing to 7.0 min.", "r²SCAN single point with band energies (10 atoms, 512 k-points, bands at 145 k-points, spin-polarised): 83 s on 16 vCPUs (Intel Xeon).", "r²SCAN single point with density of states (10 atoms, 162 k-points, 1,296-point k-mesh for the density of states, spin-polarised): 26 s on 16 vCPUs (AMD EPYC).", "r²SCAN+SOC single point with density of states (10 atoms, 162 k-points, 1,296-point k-mesh for the density of states): 53 s on 16 vCPUs (AMD EPYC).", "Together these used 5.2 vCPU-hours."]}}